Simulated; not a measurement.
{"formula": "Ag3(SO4)Cl", "space_group": "P-43m", "property": "relaxed structure and formation energy", "method": {"name": "r²SCAN", "program": "dft", "known_error": "On oxides and halides in our tests, it missed measured formation enthalpies by 0.07 eV per atom and volumes by 1% on average. Its competing phases and elements may have used any of our builds. Put on one zero, their energies agreed within 0.13 meV per atom in nine of ten, but about one magnetic run in fifty ended in another state."}, "notes": ["A learned potential took the relaxation's first steps, and DFT finished it. No distortion of lower symmetry was looked for, except any that an order of spins or orbitals brings, so the crystal may be unstable against one.", "The hull is built from a list of measured and predicted phases of these elements, in the same method. Most of those were relaxed by a learned potential and then loosely by DFT, which in a few left the potential's cell as it was.", "In our tests the cohesive energies of 22 transition metals missed by 0.4 eV per atom on average, and a compound carries its elements' errors in proportion.", "The formation energy is relative to fcc Ag, orthorhombic S₈, Cl₂ molecules and O₂ molecules.", "Our list of phases has no other structure of this formula, so none was compared.", "r²SCAN puts Cu's and Ag's filled d levels too high, so such a compound's gap is typically 0.8 to 1.5 eV too narrow, and can close."], "structure": {"cell": {"a": 5.192}, "sites": [["Ag", "3c", 0, 0.5, 0.5], ["S", "1a", 0, 0, 0], ["Cl", "1b", 0.5, 0.5, 0.5], ["O", "4e", 0.1656, 0.1656, 0.1656]], "relaxed_in": "r²SCAN", "before_relaxation": {"source": "a calculated one, made by putting other elements into a structure from the Materials Project or the Crystallography Open Database and relaxing it with the learned potential PET-OMat", "space_group": "P-43m", "cell": {"a": 5.274}, "sites": [["Ag", "3c", 0, 0.5, 0.5], ["S", "1a", 0, 0, 0], ["Cl", "1b", 0.5, 0.5, 0.5], ["O", "4e", 0.1644, 0.1644, 0.1644]]}}, "values": {"formation_energy_eV_per_atom": -0.876, "energy_above_hull_meV_per_atom": 34, "cohesive_energy_eV_per_atom": 3.57, "band_gap_eV": 1.67, "gap_is_direct": false, "least_direct_gap_eV": 3.06, "density_g_per_cm3": 5.4, "volume_Å3_per_atom": 15.55, "magnetic_order": "none", "dimensions_of_bonding": 3, "is_polar": false, "nearest_neighbours_Å": {"S–O": 1.49, "Ag–Cl": 2.6}, "neighbours": {"Ag": "2 Cl at 2.60 Å and 4 O at 2.60 Å", "S": "4 O at 1.49 Å", "Cl": "6 Ag at 2.60 Å", "O": "1 S at 1.49 Å and 3 Ag at 2.60 Å"}, "shortest_distances_of_other_pairs_Å": {"Ag–Ag": 3.67}, "lowest_mixture_of_other_formulas": [{"formula": "Ag2SO4", "space_group": "Fddd", "share_of_atoms": 0.778, "formation_energy_eV_per_atom": -0.986, "structure_is_from": "the Materials Project"}, {"formula": "AgCl", "space_group": "Fm-3m", "share_of_atoms": 0.222, "formation_energy_eV_per_atom": -0.642, "structure_is_from": "the Materials Project"}], "energy_above_that_mixture_meV_per_atom": 34}, "notes_on_the_results": {"notes": ["Through its 2 Cl and 4 O, Ag shares edges with 8 Ag, and corners with 2 Ag (Ag–Cl–Ag 180°) and 4 S. Through its 4 O, S shares corners with 12 Ag.", "No moments survive from a start with parallel spins.", "The band gap is indirect, from M to Γ. The least direct gap lies at a point near k = (0.07, 0, 0). Here k is in the reciprocal axes of the conventional cell."]}, "run_times": {"relaxation_and_ground_state": ["The learned potential PET-MAD, first guess at the structure, which DFT may not use (9 atoms): 13 s on 4 vCPUs (AMD EPYC).", "r²SCAN single point (9 atoms, 54 k-points, spin-polarised): 4 s on 4 vCPUs (AMD EPYC).", "r²SCAN relaxation, 2 runs (9 atoms): 10 s (54 k-points, 5 steps) and 11 s (7×7×7 k-mesh, 2 steps) on 4 vCPUs (Intel Xeon).", "r²SCAN single point with band energies, 3 runs (9 atoms, 54 k-points): from 7 s (bands at 6 k-points) to 11 s (bands at 37 k-points) on 4 vCPUs (Intel Xeon), summing to 27 s.", "Together these used 4.3 vCPU-minutes."]}}